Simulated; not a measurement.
{"formula": "HgBeSe2", "space_group": "I-42d", "property": "Seebeck coefficient against doping and temperature", "of": {"carriers": "holes"}, "method": {"name": "Boltzmann equation at a constant relaxation time, on HSE06's bands with spin–orbit coupling, as our own script fitted them to its levels and r²SCAN's", "program": "The DFT code and BoltzTraP2 26.3.1", "known_error": "In our only tests with gaps over 1 eV in r²SCAN, on three oxides and TiCoSb, whose gaps reach 2.2 eV, it fell short of all 14 measured coefficients, typically by a third."}, "notes": ["BoltzTraP2 interpolated the bands from 166 k-points that symmetry leaves distinct, and misses further points near the edges by about 1 meV.", "Each mass is that of one parabolic band with as many holes and the same conductivity or Seebeck coefficient.", "The values without an axis are for grains of all orientations side by side.", "While one sign of carrier conducts, the coefficient depends on how the relaxation time changes with energy, and not on its length. The second set of values has scattering in proportion to the density of states, which in doped crystals missed measurements by more, nearly always falling short, and sometimes had the wrong sign.", "Doping only moves the Fermi level in the static crystal's bands, which is crude at 10²¹ per cm³. Phonon drag and polarons are left out, and whether the crystal can be so doped or so heated isn't calculated.", "The remaining notes are on the crystal's structure and ground state.", "The gap in r²SCAN is typically 20 to 30% too narrow, by our tests."], "caution": "Some of these results are doubtful; see the notes after them.", "structure": {"cell": {"a": 5.743, "c": 10.849}, "sites": [["Hg", "4a", 0, 0, 0], ["Be", "4b", 0, 0, 0.5], ["Se", "8d", 0.3128, 0.25, 0.125]], "relaxed_in": "r²SCAN", "starting_structure": "a calculated one from the Alexandria database"}, "values": {"net_doping_per_cm3": [1e+18, 1e+19, 1e+20, 1e+21], "seebeck_coefficient_microvolt_per_K": {"300 K": [480, 290, 134, 48], "600 K": [604, 407, 223, 91], "900 K": [675, 477, 286, 127]}, "seebeck_coefficient_with_scattering_by_density_of_states_microvolt_per_K": {"300 K": [379, 196, 71, 11], "600 K": [504, 310, 137, 25], "900 K": [575, 378, 191, 47]}, "seebeck_coefficient_by_axis_microvolt_per_K": {"a": {"300 K": [490, 299, 136, 47], "600 K": [606, 409, 223, 90], "900 K": [674, 476, 284, 126]}, "c": {"300 K": [462, 275, 131, 50], "600 K": [600, 404, 225, 94], "900 K": [676, 479, 288, 129]}}, "conductivity_over_relaxation_time_1e18_per_ohm_m_s": {"300 K": [0.041, 0.41, 3.9, 31], "600 K": [0.037, 0.37, 3.6, 29], "900 K": [0.033, 0.33, 3.2, 26]}, "conductivity_over_relaxation_time_by_axis_1e18_per_ohm_m_s": {"a": {"300 K": [0.039, 0.39, 4.0, 30], "600 K": [0.037, 0.37, 3.6, 28], "900 K": [0.033, 0.33, 3.2, 26]}, "c": {"300 K": [0.045, 0.43, 3.8, 31], "600 K": [0.038, 0.37, 3.6, 30], "900 K": [0.033, 0.33, 3.2, 27]}}, "undoped_seebeck_coefficient_microvolt_per_K": {"900 K": -625}, "undoped_seebeck_coefficient_with_scattering_by_density_of_states_microvolt_per_K": {"900 K": -978}, "undoped_seebeck_coefficient_by_axis_microvolt_per_K": {"a": {"900 K": -656}, "c": {"900 K": -548}}, "undoped_conductivity_over_relaxation_time_1e18_per_ohm_m_s": {"900 K": 7.7e-05}, "undoped_conductivity_over_relaxation_time_by_axis_1e18_per_ohm_m_s": {"a": {"900 K": 8.3e-05}, "c": {"900 K": 6.7e-05}}, "undoped_carriers_of_each_sign_per_cm3": {"900 K": 440000000000000.0}, "fermi_level_below_the_valence_band_top_eV": {"300 K": [-0.07, -0.01, 0.08, 0.28], "600 K": [-0.21, -0.09, 0.04, 0.26], "900 K": [-0.39, -0.21, -0.02, 0.23]}, "conductivity_mass_in_electron_masses": {"300 K": [0.68, 0.69, 0.72, 0.92], "600 K": [0.76, 0.76, 0.78, 0.98], "900 K": [0.86, 0.86, 0.89, 1.1]}, "seebeck_mass_in_electron_masses": {"300 K": [0.9, 0.94, 1.1, 1.6], "600 K": [1.2, 1.2, 1.3, 1.6], "900 K": [1.4, 1.4, 1.4, 1.6]}, "highest_power_factor_over_relaxation_time_1e10_W_per_m_K2_s": {"300 K": 7.4, "600 K": 24, "900 K": 42}, "doping_at_that_power_factor_per_cm3": {"300 K": 2e+20, "600 K": 7e+20, "900 K": 8e+20}, "seebeck_coefficient_at_that_power_factor_microvolt_per_K": {"300 K": 98, "600 K": 110, "900 K": 140}, "with_a_coefficient_of_at_least_100_microvolt_per_K": {"highest_power_factor_over_relaxation_time_1e10_W_per_m_K2_s": {"300 K": 7.4}, "doping_at_that_power_factor_per_cm3": {"300 K": 2e+20}, "seebeck_coefficient_at_that_power_factor_microvolt_per_K": {"300 K": 100}}, "gap_of_these_bands_eV": 1.76}, "ground_state": {"method": "r²SCAN", "program": "dft", "energy_above_hull_meV_per_atom": 30, "magnetic_order": "none"}, "notes_on_the_results": {"notes": ["The bands are r²SCAN's, corrected by a fit to HSE06's own levels at 36 k-points. Near the edges the fit misses a point that is left out of it by about 4 meV, on average.", "The bands have a gap of 1.76 eV, against a gap of 1.29 eV in r²SCAN with spin–orbit coupling.", "Within 0.3 eV of their top, the valence bands have maxima at Γ (one valley) and at Γ (one valley, 0.07 eV lower).", "The undoped values hang on the gap, and the coefficient above all on the assumption that electrons and holes have the same relaxation time. At 900 K they hold only for a perfect crystal, since a real one's defects can outnumber so few carriers. At 900 K the coefficient can be tens of μV/K off, since the sums count no state over 18 kT from the Fermi level. At 300 and 600 K the gap is too wide for the sums to give them.", "The highest power factor is sought among the dopings of 10¹⁷ to 10²¹ per cm³ that give the coefficient the carriers' own sign, and leave the Fermi level within 0.5 eV of the gap. At 300 K its coefficient is under 100 μV/K in size, so the carriers' own conduction of heat would leave a poor thermoelectric."]}, "run_times": {"this_property": ["r²SCAN+SOC single point with band energies, 3 runs (8 atoms, 75 k-points): from 19 s (bands at 30 k-points) to 36 s (bands at 79 k-points) on 16 vCPUs (Intel Xeon), summing to 85 s.", "r²SCAN+SOC single point with band energies, 2 runs (8 atoms, 75 k-points): 20 s (bands at 6 k-points) and 42 s (bands at 7 k-points) on 4 vCPUs (Intel Xeon).", "Gaussian-process model of a hybrid's correction to the bands, 3 runs: 1 s each on 4 vCPUs (AMD EPYC), summing to 3 s.", "HSE06+SOC single point with band energies, 2 runs (8 atoms, 3×3×3 k-mesh, light settings): 3.5 min (bands at 12 k-points) and 4.0 min (bands at 18 k-points) on 16 vCPUs (Intel Xeon).", "BoltzTraP2, band interpolation and Boltzmann transport (8 atoms, 12 bands, 166 irreducible k-points): 9 s on 4 vCPUs (AMD EPYC).", "BoltzTraP2, band interpolation and search for valleys (8 atoms, 12 bands, 166 irreducible k-points): 7 s on 4 vCPUs (AMD EPYC).", "Together these used 2.5 vCPU-hours."]}}